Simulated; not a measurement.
{"formula": "Sr2MgAg3", "space_group": "Cm", "property": "relaxed structure and formation energy", "method": {"name": "r²SCAN", "program": "dft", "known_error": "On alloys and other crystals with few anions or none in our tests, it missed measured formation enthalpies by 0.05 eV per atom and volumes by 1.5% on average. Its competing phases and elements may have used any of our builds. Put on one zero, their energies agreed within 0.13 meV per atom in nine of ten, but about one magnetic run in fifty ended in another state."}, "notes": ["A learned potential took the relaxation's first steps, and DFT finished it. No distortion of lower symmetry was looked for, except any that an order of spins or orbitals brings, so the crystal may be unstable against one.", "The hull is built from a list of measured and predicted phases of these elements, in the same method. Most of those were relaxed by a learned potential and then loosely by DFT, which in a few left the potential's cell as it was.", "In our tests the cohesive energies of 22 transition metals missed by 0.4 eV per atom on average, and a compound carries its elements' errors in proportion.", "The states at the Fermi level are averaged over about 0.1 eV.", "A label such as Sr1 counts that element's sites, in the structure's order.", "The formation energy is relative to fcc Sr (ferromagnetic in r²SCAN, unlike the real metal; the moments lower that metal by about 8 meV per Sr atom), hcp Mg and fcc Ag.", "Our list of phases has no other structure of this formula, so none was compared."], "structure": {"cell": {"a": 11.306, "b": 4.806, "c": 7.89, "beta": 131.73}, "sites": [["Sr", "2a", 0, 0, 0], ["Sr", "2a", 0.1066, 0, 0.6122], ["Mg", "2a", 0.3859, 0, 0.2152], ["Ag", "2a", 0.3931, 0, 0.5931], ["Ag", "2a", 0.7116, 0, 0.4013], ["Ag", "2a", 0.715, 0, 0.0209]], "relaxed_in": "r²SCAN", "before_relaxation": {"source": "a calculated one from the Alexandria database", "space_group": "Cm", "cell": {"a": 11.342, "b": 4.906, "c": 7.851, "beta": 131.69}, "sites": [["Sr", "2a", 0, 0, 0], ["Sr", "2a", 0.1033, 0, 0.6086], ["Mg", "2a", 0.3848, 0, 0.2117], ["Ag", "2a", 0.3913, 0, 0.5916], ["Ag", "2a", 0.7082, 0, 0.402], ["Ag", "2a", 0.7165, 0, 0.0215]]}}, "values": {"formation_energy_eV_per_atom": -0.23, "energy_above_hull_meV_per_atom": 34, "cohesive_energy_eV_per_atom": 2.55, "band_gap_eV": 0.0, "states_at_fermi_level_per_eV_per_atom": 0.49, "unenhanced_sommerfeld_coefficient_mJ_per_K2_per_mol_of_atoms": 1.16, "density_g_per_cm3": 5.43, "volume_Å3_per_atom": 26.66, "magnetic_order": "none", "dimensions_of_bonding": 3, "is_polar": true, "nearest_neighbours_Å": {"Mg–Ag": 2.81, "Ag–Ag": 2.85, "Sr–Ag": 3.33}, "neighbours": {"Sr1": "9 Ag at 3.33 to 3.74 Å, 3 Mg (1 at 3.47 and 2 at 3.64 Å) and 4 Sr (1 at 3.96, 2 at 4.10 and 1 at 4.13 Å)", "Sr2": "9 Ag at 3.34 to 3.72 Å, 3 Mg (2 at 3.38 and 1 at 3.55 Å) and 4 Sr (1 at 3.96, 2 at 4.10 and 1 at 4.13 Å)", "Mg": "4 Ag (2 at 2.81, 1 at 2.92 and 1 at 2.93 Å) and 6 Sr at 3.38 to 3.64 Å", "Ag1": "3 Ag (2 at 2.85 and 1 at 2.88 Å), 1 Mg at 2.93 Å and 6 Sr (3 at 3.34, 2 at 3.52 and 1 at 3.74 Å)", "Ag2": "3 Ag (2 at 2.85 and 1 at 3.03 Å), 1 Mg at 2.92 Å and 6 Sr at 3.38 to 3.58 Å", "Ag3": "2 Mg at 2.81 Å, 2 Ag at 2.88 and 3.03 Å and 6 Sr at 3.33 to 3.72 Å"}, "lowest_mixture_of_other_formulas": [{"formula": "SrAg", "space_group": "Pnma", "share_of_atoms": 0.667, "formation_energy_eV_per_atom": -0.289, "structure_is_from": "the Materials Project"}, {"formula": "MgAg", "space_group": "Pm-3m", "share_of_atoms": 0.333, "formation_energy_eV_per_atom": -0.211, "structure_is_from": "the Materials Project"}], "energy_above_that_mixture_meV_per_atom": 34}, "notes_on_the_results": {"notes": ["No lower state came from starting with parallel spins."]}, "run_times": {"relaxation_and_ground_state": ["The learned potential PET-MAD, first guess at the structure, which DFT may not use (6 atoms): 17 s on 4 vCPUs (AMD EPYC).", "r²SCAN single point, 5 runs (6 atoms): from 16 s (240 k-points, light settings) to 38 s (560 k-points) on 4 vCPUs (AMD EPYC), summing to 2.3 min.", "r²SCAN relaxation, 2 runs (6 atoms, 4 steps): 13 s (256 k-points) and 18 s (560 k-points) on 16 vCPUs (AMD EPYC).", "r²SCAN single point with band energies (6 atoms, 288 k-points, bands at 368 k-points): 20 s on 16 vCPUs (AMD EPYC).", "Together these used 24 vCPU-minutes."]}}